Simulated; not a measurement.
{"formula": "CsKZnCl4", "space_group": "P2_1/m", "property": "effective masses", "method": {"name": "r²SCAN+rVV10 without spin–orbit coupling or phonons, as the bare bands' conductivity masses, averaged over each edge's carriers at 300 K", "program": "The DFT code and BoltzTraP2 26.3.1", "known_error": "In our tests against HSE06 with spin–orbit coupling, r²SCAN's mean masses were 8% off for the electrons of 12 semiconductors and 13% off for the holes of nine, which were mostly too light."}, "notes": ["A carrier's mass is the harmonic mean over directions.", "The distance to the next band is the least at one k-point, among the states within 0.1 eV of the edge.", "The remaining notes are on the crystal's structure and ground state.", "The gap of a halide in r²SCAN+rVV10 is typically 25 to 35% too narrow, by our tests."], "caution": "The crystal's structure or ground state is in some doubt; see the notes after the results.", "structure": {"cell": {"a": 6.341, "b": 7.104, "c": 9.887, "beta": 113}, "sites": [["Cs", "2e", 0.1586, 0.25, 0.4036], ["K", "2e", 0.3074, 0.25, 0.9721], ["Zn", "2e", 0.6675, 0.25, 0.786], ["Cl", "2e", 0.8619, 0.25, 0.0344], ["Cl", "2e", 0.8929, 0.25, 0.66], ["Cl", "4f", 0.5566, 0.4915, 0.2645]], "relaxed_in": "r²SCAN+rVV10", "starting_structure": "a calculated one from the Alexandria database"}, "values": {"electron_mass_mₑ": 0.44, "electron_masses_by_direction_mₑ": {"at 4° from c": 0.43, "along b": 0.44, "at 4° from the normal to the bc plane": 0.46}, "electron_density_of_states_mass_mₑ": 0.43, "effective_density_of_conduction_states_at_300_K_per_cm3": 7.2e+18, "conduction_bottom_at": "Γ", "distance_to_the_next_conduction_band_eV": 1.03, "hole_mass_mₑ": 1.5, "hole_masses_by_direction_mₑ": {"along b": 0.56, "at 11° from a": 6.2, "at 11° from the normal to the ab plane": 11}, "hole_density_of_states_mass_mₑ": 2.8, "effective_density_of_valence_states_at_300_K_per_cm3": 1.2e+20, "valence_top_at": "Γ", "distance_to_the_next_valence_band_eV": 0.0}, "ground_state": {"method": "r²SCAN+rVV10", "program": "dft", "energy_above_hull_meV_per_atom": 0, "magnetic_order": "none"}, "notes_on_the_results": {"notes": ["The remaining notes are on the crystal's structure and ground state.", "The crystal's relaxation moved far from the starting structure."]}, "run_times": {"this_property": ["r²SCAN+rVV10 single point with band energies, 5 runs (14 atoms, 24 k-points): from 8 s (bands at 48 k-points) to 23 s (bands at 320 k-points) on 16 vCPUs (AMD EPYC), summing to 88 s.", "BoltzTraP2, band interpolation and Boltzmann transport (14 atoms, 7 bands, 487 irreducible k-points): 4 s on 4 vCPUs (Intel Xeon).", "Together these used 24 vCPU-minutes."]}}